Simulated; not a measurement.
{"formula": "Sc5Sb", "space_group": "P-62m", "property": "magnetic ground state among collinear orders", "method": {"name": "r²SCAN", "program": "dft", "known_error": "On metals with no moment on V to Ni or in an f shell in our tests, it told rightly whether a magnet has a net moment or is an antiferromagnet in 4 of 7, gave moments to 7 of 18 that have no magnetic order, and made weak magnets' moments several times too large. Its competing phases and elements may have used any of our builds. Put on one zero, their energies agreed within 0.13 meV per atom in nine of ten, but about one magnetic run in fifty ended in another state."}, "notes": ["The moments are spins alone, and a site's is that within a sphere whose radius is about 0.4 of its atom's shortest bond.", "A label such as Sc1 counts that element's sites, in the structure's order.", "The values with spin–orbit coupling rest on a further run, with no atom moved and the spins started along c. All the others leave it out.", "The polarisation is averaged over about 0.1 eV."], "caution": "Some of these results are doubtful; see the notes after them.", "structure": {"cell": {"a": 5.599, "c": 5.16}, "sites": [["Sc", "2c", "1/3", "2/3", 0], ["Sc", "3g", 0.3147, 0, 0.5], ["Sb", "1a", 0, 0, 0]], "relaxed_in": "r²SCAN", "starting_structure": "a calculated one from the Alexandria database"}, "values": {"magnetic_order": "ferrimagnetic", "kind_of_order_is_decided_in_this_method": false, "net_moment_μB_per_formula_unit": 1.03, "magnetisation_T": 0.086, "site_moments_μB": {"Sc1": [0.35, 0.1], "Sc2": [0.24, 0.2, -0.33], "Sb": [-0.01, -0.06]}, "spin_polarisation_at_fermi_level_percent": 6, "with_spin_orbit": {"sizes_of_spin_moments_μB": {"Sc": {"from": 0.11, "to": 0.36}}, "net_spin_moment_μB_per_formula_unit": 1.07}, "without_it_on_the_same_k_points": {"sizes_of_spin_moments_μB": {"Sc": {"from": 0.11, "to": 0.36}}, "net_spin_moment_μB_per_formula_unit": 1.07}, "list_of_orders": [{"order": "the ground state's order (spins opposed in none of the Sc1–Sc1 pairs at 3.24 Å, none of the Sc2–Sc2 pairs at 3.33 Å, none of the Sc1–Sc1 pairs at 5.15 Å and half of the Sc2–Sc2 pairs at 5.15 Å)", "energy_meV_per_magnetic_atom": -0.9}, {"order": "parallel spins (0.3 μB on only 2/5 of the Sc)", "energy_meV_per_magnetic_atom": 0}, {"order": "spins opposed in 2/3 of the Sc2–Sc2 pairs at 3.33 Å and none at 5.15 Å (0.2 μB on only 3/5 of the Sc)", "energy_meV_per_magnetic_atom": 8.5}]}, "ground_state": {"method": "r²SCAN", "program": "dft", "energy_above_hull_meV_per_atom": 119}, "notes_on_the_results": {"notes": ["By their coarse meshes of k-points, the list's energies can be several meV off.", "The magnetic order is undecided, since the lowest states are too close to rank with confidence. One of them has a net moment of 1.7 μB per formula unit, and the values are for another. Spins are parallel out to 4.50 Å, and opposed in half of the Sc2–Sc2 pairs at 5.16 Å and in none of the Sc1–Sc2 pairs at 5.48 Å. DFT often gives a metal weak moments that the real one lacks, so this one's may not be real.", "This is the lowest state found from ten collinear starts. The list's distances and energies, per magnetic atom, are from rougher runs with fewer k-points, on the structure relaxed from parallel spins. With the two compared states relaxed and with the full k-points, this state lies 1.2 meV per magnetic atom below parallel spins. The list leaves out further states, from +9.1 up. The atoms that count as magnetic here are 4/5 of the Sc.", "In its magnetic order, a distortion shifts atoms by up to 0.02 Å, which is averaged out in the structure that is given."]}}